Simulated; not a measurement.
{"formula": "W10O29", "space_group": "P2/m", "property": "a calculation that gave no result", "of": "relaxed structure and ground state", "method": {"name": "AM05", "program": "VASP 6.6.1", "in_general": "The crystal is relaxed with density functional theory in VASP, a plane-wave PAW code, using AM05, a GGA functional, with spin. DFT starts from a learned potential's guess (PET-MAD or PET-OMat) where that lies near the starting structure, and from the starting structure too where the guess goes far. A few collinear magnetic orders are tried wherever a moment survives, and the relaxation keeps the starting symmetry unless such an order lowers it. All this is at 0 K, for perfectly ordered crystals, without zero-point energy, spin–orbit coupling, a Hubbard U or long-range dispersion forces. VASP gives the energies, forces and stresses, and our own optimiser moves the atoms and the cell, with the stress corrected for the finite cutoff."}, "notes": ["Its times may leave out other runs that it had begun."], "structure": {"relaxed_in": null, "starting_structure": "a measured one from the Crystallography Open Database", "before_relaxation": {"space_group": "P2/m", "cell": {"a": 12.1, "b": 3.78, "c": 23.4, "beta": 95}, "sites": [["W", "2m", 0.019, 0, 0.822], ["W", "2m", 0.11, 0, 0.331], ["W", "2m", 0.147, 0, 0.974], ["W", "2m", 0.178, 0, 0.618], ["W", "2m", 0.24, 0, 0.483], ["W", "2m", 0.273, 0, 0.128], ["W", "2m", 0.308, 0, 0.771], ["W", "2m", 0.403, 0, 0.28], ["W", "2m", 0.437, 0, 0.923], ["W", "2m", 0.47, 0, 0.568], ["O", "1a", 0, 0, 0], ["O", "1d", 0.5, 0, 0], ["O", "2m", 0.034, 0, 0.643], ["O", "2m", 0.046, 0, 0.255], ["O", "2m", 0.083, 0, 0.898], ["O", "2m", 0.105, 0, 0.525], ["O", "2m", 0.127, 0, 0.153], ["O", "2m", 0.163, 0, 0.796], ["O", "2m", 0.175, 0, 0.407], ["O", "2m", 0.21, 0, 0.051], ["O", "2m", 0.243, 0, 0.694], ["O", "2m", 0.257, 0, 0.306], ["O", "2m", 0.292, 0, 0.948], ["O", "2m", 0.313, 0, 0.578], ["O", "2m", 0.338, 0, 0.204], ["O", "2m", 0.372, 0, 0.847], ["O", "2m", 0.4, 0, 0.474], ["O", "2m", 0.418, 0, 0.103], ["O", "2m", 0.452, 0, 0.745], ["O", "2m", 0.467, 0, 0.356], ["O", "2n", 0.019, 0.5, 0.822], ["O", "2n", 0.11, 0.5, 0.331], ["O", "2n", 0.147, 0.5, 0.974], ["O", "2n", 0.178, 0.5, 0.618], ["O", "2n", 0.24, 0.5, 0.483], ["O", "2n", 0.273, 0.5, 0.128], ["O", "2n", 0.308, 0.5, 0.771], ["O", "2n", 0.403, 0.5, 0.28], ["O", "2n", 0.437, 0.5, 0.923], ["O", "2n", 0.47, 0.5, 0.568]]}}, "notes_on_the_results": {"notes": ["It was stopped before it finished."]}, "run_times": {"this_calculation": ["The learned potential PET-MAD, first guess at the structure, which DFT may not use (78 atoms): 38 s on 4 vCPUs (AMD EPYC).", "VASP, AM05 single point, 2 runs (78 atoms, 8 k-points, spin-polarised, light settings): 5.0 to 5.3 h each on 32 vCPUs (AMD EPYC).", "The learned potential PET-OMat, finite-difference Hessian to precondition DFT's relaxation, 2 runs (78 atoms): 41 to 49 s each on 4 vCPUs.", "VASP, AM05 relaxation, unfinished, 2 runs (78 atoms): 10 h (20 k-points) and 10 h (10 k-points) on 32 vCPUs.", "Together these used 970 vCPU-hours."]}}